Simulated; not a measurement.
{"formula": "Sc3Ni2Ag3", "space_group": "P-62m", "property": "relaxed structure and formation energy", "method": {"name": "r²SCAN", "program": "dft", "known_error": "On alloys and other crystals with few anions or none in our tests, it missed measured formation enthalpies by 0.05 eV per atom and volumes by 1.5% on average. Its competing phases and elements may have used any of our builds. Put on one zero, their energies agreed within 0.13 meV per atom in nine of ten, but about one magnetic run in fifty ended in another state."}, "notes": ["A learned potential took the relaxation's first steps, and DFT finished it. No distortion of lower symmetry was looked for, except any that an order of spins or orbitals brings, so the crystal may be unstable against one.", "The hull is built from a list of measured and predicted phases of these elements, in the same method. Most of those were relaxed by a learned potential and then loosely by DFT, which in a few left the potential's cell as it was.", "In our tests the cohesive energies of 22 transition metals missed by 0.4 eV per atom on average, and a compound carries its elements' errors in proportion.", "The states at the Fermi level are averaged over about 0.1 eV.", "The formation energy is relative to hcp Sc (ferromagnetic in r²SCAN, unlike the real metal; the moments lower that metal by about 40 meV per Sc atom), ferromagnetic fcc Ni and fcc Ag.", "Our list of phases has no other structure of this formula, so none was compared."], "structure": {"cell": {"a": 7.045, "c": 3.223}, "sites": [["Sc", "3f", 0.4212, 0, 0], ["Ni", "2d", "1/3", "2/3", 0.5], ["Ag", "3g", 0.7683, 0, 0.5]], "relaxed_in": "r²SCAN", "before_relaxation": {"source": "a calculated one from the Alexandria database", "space_group": "P-62m", "cell": {"a": 7.151, "c": 3.209}, "sites": [["Sc", "3f", 0.4208, 0, 0], ["Ni", "2d", "1/3", "2/3", 0.5], ["Ag", "3g", 0.7674, 0, 0.5]]}}, "values": {"formation_energy_eV_per_atom": -0.336, "energy_above_hull_meV_per_atom": 36, "cohesive_energy_eV_per_atom": 4.09, "band_gap_eV": 0.0, "states_at_fermi_level_per_eV_per_atom": 0.78, "unenhanced_sommerfeld_coefficient_mJ_per_K2_per_mol_of_atoms": 1.85, "density_g_per_cm3": 6.9, "volume_Å3_per_atom": 17.32, "magnetic_order": "none", "dimensions_of_bonding": 3, "is_polar": false, "nearest_neighbours_Å": {"Sc–Ni": 2.65, "Ni–Ag": 2.78}, "neighbours": {"Sc": "4 Ni at 2.65 Å, 6 Ag (2 at 2.93 and 4 at 3.04 Å) and 2 Sc at 3.22 Å", "Ni": "6 Sc at 2.65 Å and 3 Ag at 2.78 Å", "Ag": "2 Ni at 2.78 Å, 4 Ag (2 at 2.83 and 2 at 3.22 Å) and 6 Sc (2 at 2.93 and 4 at 3.04 Å)"}, "shortest_distances_of_other_pairs_Å": {"Ni–Ni": 3.22}, "lowest_mixture_of_other_formulas": [{"formula": "ScAg2", "space_group": "I4/mmm", "share_of_atoms": 0.562, "formation_energy_eV_per_atom": -0.292, "structure_is_from": "the Materials Project"}, {"formula": "ScNi", "space_group": "Pm-3m", "share_of_atoms": 0.25, "formation_energy_eV_per_atom": -0.466, "structure_is_from": "the Materials Project"}, {"formula": "ScNi2", "space_group": "Fd-3m", "share_of_atoms": 0.188, "formation_energy_eV_per_atom": -0.488, "structure_is_from": "the Materials Project"}], "energy_above_that_mixture_meV_per_atom": 36}, "notes_on_the_results": {"notes": ["No lower state came from starting with parallel or opposed spins."]}, "run_times": {"relaxation_and_ground_state": ["The learned potential PET-OMat, first guess at the structure, which DFT may not use (8 atoms): 9 s on 4 vCPUs (AMD EPYC).", "r²SCAN single point, 11 runs: from 6 s (8 atoms, 275 k-points, light settings) to 44 s (16 atoms, 150 k-points, spin-polarised, light settings) on 4 vCPUs (AMD EPYC), summing to 3.2 min.", "r²SCAN single point, 3 runs (16 atoms, spin-polarised, light settings): from 21 s (150 k-points) to 31 s (216 k-points) on 16 vCPUs (AMD EPYC), summing to 80 s.", "r²SCAN relaxation (8 atoms, 324 k-points, 4 steps): 25 s on 4 vCPUs (AMD EPYC).", "r²SCAN single point with band energies (8 atoms, 432 k-points, bands at 162 k-points): 30 s on 4 vCPUs (AMD EPYC).", "Together these used 38 vCPU-minutes."]}}